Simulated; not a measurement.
{"formula": "SrWO4", "space_group": "Cmc2_1", "property": "electronic permittivity and Born charges", "method": {"name": "HSE06 perturbation theory, with the ions held, on the structure from r²SCAN", "program": "dft", "known_error": "In our tests of HSE06 on 19 crystals without moments, the electronic permittivity was typically 2% from the measured one, and at worst 35% too low."}, "notes": ["The indices and the reflectance, at normal incidence, hold well below the gap and above the vibrations, and the polarisability is by Clausius and Mossotti's relation. A single permittivity is a mean over directions, and the single index and the reflectance follow from the mean electronic permittivity. The principal indices are listed lowest first, and the birefringence is their spread.", "Tensors have x along a and y in the plane of a and b, and a Born tensor is that of the atom at its site's listed position, with a row for each direction of the field. An element's sites are numbered in the structure's order.", "The values leave out spin–orbit coupling.", "The remaining notes are on the crystal's structure and ground state.", "The gap in r²SCAN is typically 20 to 30% too narrow, by our tests."], "caution": "Some of these results are doubtful; see the notes after them.", "values": {"electronic_permittivity": 4.27, "refractive_index": 2.07, "principal_refractive_indices": [2.001, 2.05, 2.148], "birefringence": 0.147, "reflectance_below_the_gap": 0.121, "electronic_polarisability_Å3_per_formula_unit": 10.1, "electronic_permittivity_tensor": [[4.61, 0, 0], [0, 4.0, 0], [0, 0, 4.2]], "born_charges_e": [{"site": "Sr", "mean": 2.73, "tensor": [[2.57, 0, 0], [0, 2.77, 0.4], [0, 0.01, 2.85]]}, {"site": "W", "mean": 7.86, "tensor": [[9.57, 0, 0], [0, 6.71, 0.23], [0, -0.93, 7.31]]}, {"site": "O1", "mean": -3.12, "tensor": [[-6.97, 0, 0], [0, -1.05, 0.05], [0, -0.15, -1.35]]}, {"site": "O2", "mean": -2.54, "tensor": [[-1.88, 0, 0], [0, -3.21, 0.83], [0, 1.07, -2.54]]}, {"site": "O3", "mean": -2.17, "tensor": [[-1.54, 0, 0], [0, -1.94, -1.08], [0, -1.16, -3.02]]}, {"site": "O4", "mean": -2.76, "tensor": [[-1.75, 0, 0], [0, -3.28, -1.72], [0, -1.96, -3.24]]}]}, "measured": ["Measured on SrWO4 (I41/a): refractive index 1.8719 (at 589 nm, along c).", "Measured on SrWO4 (I41/a): refractive index 1.8618 (at 589 nm, in the basal plane)."], "structure": {"cell": {"a": 3.872, "b": 14.519, "c": 5.753}, "sites": [["Sr", "4a", 0, 0.1593, 0], ["W", "4a", 0, 0.4103, 0.0429], ["O", "4a", 0, 0.0807, 0.5721], ["O", "4a", 0, 0.3069, 0.2346], ["O", "4a", 0, 0.343, 0.7848], ["O", "4a", 0, 0.4747, 0.3837]], "relaxed_in": "r²SCAN", "starting_structure": "a calculated one from the Alexandria database"}, "ground_state": {"method": "r²SCAN", "program": "dft", "energy_above_hull_meV_per_atom": 99, "magnetic_order": "none"}, "notes_on_the_results": {"notes": ["Those differ slightly, which adds to the error of any difference between the runs, and can by itself fail a check.", "The field's first k-mesh was too coarse, so HSE06's response is from a finer one.", "The structure's stability wasn't tested in HSE06. In r²SCAN a vibration at Γ is imaginary, at 169i cm⁻¹.", "The remaining notes are on the crystal's structure and ground state.", "The crystal lies 99 meV per atom above another structure of this formula, one from the Materials Project in space group I4_1/a."]}, "run_times": {"this_property": ["HSE06 single point (12 atoms, 20 k-points): 8 s on 16 vCPUs (Intel Xeon).", "HSE06 DFPT permittivity and Born charges with their ground state (12 atoms, 20 k-points): 3.0 min on 16 vCPUs (Intel Xeon).", "HSE06 DFPT permittivity and Born charges with their ground state (12 atoms, 72 k-points, further k-points of its own for the field's response): 2.2 min on 16 vCPUs (Intel Xeon).", "Together these used 85 vCPU-minutes."]}}